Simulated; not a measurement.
{"formula": "Rb2CuHgCl5", "space_group": "Cmc2_1", "property": "relaxed structure and formation energy", "method": {"name": "r²SCAN+rVV10", "program": "dft"}, "notes": ["The values with spin–orbit coupling rest on a further run, with no atom moved. All the others leave it out.", "The hull is built from a list of measured and predicted phases of these elements, in the same method. Most of those were relaxed by a learned potential and then loosely by DFT, which in a few left the potential's cell as it was.", "In our tests the cohesive energies of 22 transition metals missed by 0.4 eV per atom on average, and a compound carries its elements' errors in proportion.", "A label such as Rb1 counts that element's sites, in the structure's order.", "The formation energy is relative to bcc Rb, fcc Cu, solid Hg and Cl₂ molecules.", "Our list of phases has no other structure of this formula, so none was compared.", "r²SCAN binds monovalent Cu in halides too weakly against divalent Cu and the metal, by 0.3 to 0.5 eV for each Cu atom in our tests against measurement. So it makes the real CuCl, CuBr and CuI unstable, and halides with less Cu too stable.", "r²SCAN+rVV10 puts Cu's and Ag's filled d levels too high, so such a compound's gap is typically 1 to 2 eV too narrow, and can close."], "caution": "Some of these results are doubtful; see the notes after them.", "structure": {"cell": {"a": 4.127, "b": 18.187, "c": 13.067}, "sites": [["Rb", "4a", 0, 0.1141, 0], ["Rb", "4a", 0, 0.132, 0.3761], ["Cu", "4a", 0, 0.4448, 0.2674], ["Hg", "4a", 0, 0.2068, 0.6743], ["Cl", "4a", 0, 0.0617, 0.6806], ["Cl", "4a", 0, 0.293, 0.0377], ["Cl", "4a", 0, 0.3119, 0.3195], ["Cl", "4a", 0, 0.346, 0.6866], ["Cl", "4a", 0, 0.4956, 0.9167]], "relaxed_in": "r²SCAN+rVV10", "before_relaxation": {"source": "a calculated one from the Alexandria database", "space_group": "Cmc2_1", "cell": {"a": 4.235, "b": 18.939, "c": 13.624}, "sites": [["Rb", "4a", 0, 0.1185, 0], ["Rb", "4a", 0, 0.1296, 0.3786], ["Cu", "4a", 0, 0.4333, 0.2817], ["Hg", "4a", 0, 0.2099, 0.6748], ["Cl", "4a", 0, 0.0717, 0.697], ["Cl", "4a", 0, 0.2941, 0.0407], ["Cl", "4a", 0, 0.3075, 0.3207], ["Cl", "4a", 0, 0.3444, 0.6871], ["Cl", "4a", 0, 0.4989, 0.9165]]}}, "values": {"formation_energy_eV_per_atom": -1.448, "energy_above_hull_meV_per_atom": 33, "cohesive_energy_eV_per_atom": 2.9, "band_gap_eV": 0.69, "gap_is_direct": true, "least_direct_gap_eV": 0.69, "density_g_per_cm3": 4.15, "volume_Å3_per_atom": 27.25, "magnetic_order": "none", "formation_energy_with_spin_orbit_eV_per_atom": -1.444, "band_gap_with_spin_orbit_eV": 0.62, "least_direct_gap_with_spin_orbit_eV": 0.62, "dimensions_of_bonding": 3, "is_polar": true, "nearest_neighbours_Å": {"Cu–Cl": 2.23, "Hg–Cl": 2.54, "Rb–Cl": 3.15}, "neighbours": {"Rb1": "8 Cl (7 at 3.18 to 3.41 and 1 at 3.97 Å) and 2 Cu at 3.83 Å [1 more Cl at 4.28 Å]", "Rb2": "7 Cl (2 at 3.15, 4 at 3.25 and 1 at 3.36 Å)", "Cu": "4 Cl (1 at 2.23, 2 at 2.36 and 1 at 2.51 Å) [CuCl₄, with angles of 95, 103, 116 and 122°]", "Hg": "6 Cl at 2.54 to 2.82 Å [HgCl₆ octahedron, uneven bonds, angles 82 to 98°]", "Cl1": "2 Cu at 2.36 Å (122° apart), 1 Hg at 2.64 Å and 1 Rb at 3.97 Å", "Cl2": "2 Hg at 2.73 Å (98° apart) and 3 Rb (2 at 3.25 and 1 at 3.29 Å)", "Cl3": "1 Cu at 2.51 Å, 2 Hg at 2.82 Å and 3 Rb (1 at 3.36 and 2 at 3.41 Å)", "Cl4": "1 Hg at 2.54 Å and 4 Rb (2 at 3.25 and 2 at 3.28 Å)", "Cl5": "1 Cu at 2.23 Å and 4 Rb (2 at 3.15 and 2 at 3.18 Å)"}, "shortest_distances_of_other_pairs_Å": {"Cu–Hg": 3.65}, "lowest_mixture_of_other_formulas": [{"formula": "RbCuCl3", "space_group": "I4/mcm", "share_of_atoms": 0.476, "formation_energy_eV_per_atom": -1.451, "structure_is_from": "the Materials Project"}, {"formula": "Rb4HgCl6", "space_group": "R-3c", "share_of_atoms": 0.349, "formation_energy_eV_per_atom": -1.927, "structure_is_by_analogy": true}, {"formula": "HgCl", "space_group": "I4/mmm", "share_of_atoms": 0.159, "formation_energy_eV_per_atom": -0.738, "structure_is_from": "the Materials Project"}, {"formula": "Cu", "share_of_atoms": 0.016}], "energy_above_that_mixture_meV_per_atom": 33}, "notes_on_the_results": {"notes": ["DFT reaches this structure both by itself and after a learned potential has taken the relaxation's first steps. No distortion of lower symmetry was looked for, except any that an order of spins or orbitals brings, so the crystal may be unstable against one.", "With a gap as narrow as this crystal's, r²SCAN+rVV10 can put the wrong valley lowest, as it does in Ge.", "Through its 4 Cl, Cu shares edges with 2 Hg, and corners with 2 Cu (Cu–Cl–Cu 122°). Through its 6 Cl, Hg shares edges with 2 Cu and 2 Hg. That count leaves out Rb.", "No lower state came from starting with parallel or opposed spins.", "The band gap is direct, at Γ."], "on_the_method": {"known_error": "On compounds with a large volume per atom in our tests, it missed measured formation enthalpies by 0.06 eV per atom and volumes by 1.7% on average. Its competing phases and elements may have used any of our builds. Put on one zero, their energies agreed within 0.13 meV per atom in nine of ten, but about one magnetic run in fifty ended in another state."}}, "run_times": {"relaxation_and_ground_state": ["The learned potential PET-MAD, first guess at the structure, which DFT may not use (18 atoms): 16 s on 4 vCPUs (AMD EPYC).", "r²SCAN+rVV10 single point, 4 runs (18 atoms): from 22 s (24 k-points, light settings) to 55 s (20 k-points, spin-polarised) on 4 vCPUs (Intel Xeon), summing to 2.6 min.", "r²SCAN+rVV10 single point, 3 runs: from 18 s (18 atoms, 80 k-points) to 29 s (36 atoms, 12 k-points, spin-polarised, light settings) on 16 vCPUs (Intel Xeon), summing to 68 s.", "r²SCAN+rVV10 relaxation, 2 runs (18 atoms): 17 s (20 k-points, 6 steps) and 43 s (81 k-points, 7 steps) on 16 vCPUs (Intel Xeon).", "r²SCAN+rVV10 single point with band energies, 2 runs (18 atoms, 80 k-points): 28 s (bands at 4 k-points) and 37 s (bands at 69 k-points) on 16 vCPUs (Intel Xeon).", "r²SCAN+rVV10+SOC single point with band energies (18 atoms, 24 k-points, bands at 8 k-points): 36 s on 16 vCPUs (Intel Xeon).", "Together these used 73 vCPU-minutes."]}}